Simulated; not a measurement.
{"formula": "SiC", "space_group": "P6_3mc", "property": "point defect", "of": {"defect": "Mg on Si's site", "site": ["Si", "2a", 0, 0, 0]}, "method": {"name": "r²SCAN supercell at one k-point, searched from several starting structures in PBEsol, corrected for its size, and set against HSE06's band edges, with the energies of the states that are stable or nearly so from a larger supercell of 184 atoms", "program": "VASP 6.6.1, with our DFT code for the band edges and the permittivity, and pydefect 0.10.1 for the correction", "known_error": "This sort of defect wasn't checked systematically, but donors' levels deeper than 0.1 eV were 0.4 eV from measured ones on average, and anion vacancies' 0.6 eV, and localised holes were up to 0.8 eV too deep; formation energies were 0.5 eV off for Schottky and Frenkel pairs, nearly all in halides, and a like calculation of neutral oxygen vacancies was 0.8 eV off; those tests had no larger supercell."}, "notes": ["The remaining notes are on the crystal's structure and ground state.", "A crystal with this formula and space group has been made, but this one began from another, predicted structure, and needn't have the same arrangement of atoms.", "The gap in r²SCAN is typically 20 to 30% too narrow, by our tests."], "caution": "Some of these results are doubtful; see the notes after them.", "values": {"host_band_gap_eV": 3.14, "stable_charges": [0, -1, -2], "further_charges_may_be_stable": true, "transition_levels": [{"charges": "0/-1", "above_valence_band_eV": null, "below_conduction_band_eV": null}, {"charges": "-1/-2", "above_valence_band_eV": 1.28, "below_conduction_band_eV": 1.86, "kind": "hole localised at the defect"}], "formation_energy_with_fermi_level_at_valence_band_top_eV": {"0": null, "-1": 4.92, "-2": 6.21}, "formation_energy_with_fermi_level_in_mid_gap_eV": 3.07, "growth_for_these_energies": {"favours_the_defect": "most", "chemical_potentials_from_elements_at_0_K_eV": {"Mg": -0.01, "Si": -0.6}, "in_equilibrium_with": ["elemental C", "solid Mg₂Si from the Materials Project"]}, "unpaired_electrons": {"-1": 1, "-2": 0}}, "structure": {"cell": {"a": 3.078, "c": 10.076}, "sites": [["Si", "2a", 0, 0, 0], ["Si", "2b", "1/3", "2/3", 0.2501], ["C", "2a", 0, 0, 0.1874], ["C", "2b", "1/3", "2/3", 0.4381]], "relaxed_in": "r²SCAN", "starting_structure": "a calculated one from the Alexandria database"}, "ground_state": {"method": "r²SCAN", "program": "our DFT code", "energy_above_hull_meV_per_atom": 0, "magnetic_order": "none"}, "notes_on_the_results": {"notes": ["Charges from +2 to −2 were calculated, in a supercell of 96 atoms whose images lie 10.1 Å apart. There, at one mean-value k-point, away from Γ, VASP relaxed 36 defect structures with PBEsol, and then, with r²SCAN, the best at each charge that the defect held. A relaxation stops, often at its first step in the second functional, once it is predicted to gain under 4 meV more in the first or 8 meV in the second, and that gain is counted. One that runs out of steps may have up to 50 meV left. The size correction (after Kumagai and Oba) uses a static permittivity of 9.8 to 10.4 by axis. Each of two sites of Si had its own search through the charges. The numbers here are for the site Si1, on which the defect costs least in PBEsol at a charge of −2.", "Aligned by the mean electrostatic potential, HSE06's valence-band top lies 0.49 eV below r²SCAN's, and its conduction-band bottom 0.04 eV above r²SCAN's, whose gap is 2.61 eV with the supercell's settings. Unless it is said below, a deep level stays put while those edges move, so its depth changes by that edge's shift.", "With r²SCAN, VASP also relaxed the states that are stable or nearly so in a larger supercell, of 184 atoms whose images lie 13.0 Å apart, and corrected them likewise. That changed their energies by +0.04 eV at −1 with the hole trapped, −0.06 eV at −1 with the hole trapped in another way and −0.07 eV at −2. The results include those changes, while the structures, the relaxation that follows a capture and any other state's energy are the first cell's. Counting from the valence-band top, the first cell alone gave (0/−1) not settled; (−1/−2) at 1.34 eV.", "The level (0/−1) isn't given: a further hole may well be held like the one before it, but this method can't show how deeply. At the level (−1/−2) the hole is localised on a single C (one with 1 Mg and 3 Si neighbours). Its energy is taken from the orbital that it empties, in the distorted cell with that orbital filled, since r²SCAN would spread it out, and moves with the valence-band top from r²SCAN to HSE06. It isn't known whether the defect can turn positive.", "At a charge of −2, it has 4 C at 2.08 Å, where Si had 4 C at 1.88 Å. At a charge of −1 the defect has the localised hole. 48% of its orbital is on one C, with 6% on another C nearby. The first C's 3 bonds to Si, of 1.81 Å, lengthen by 0.04 Å, and its bond to Mg, of 2.08 Å, lengthens by 0.08 Å.", "The following capture's numbers are only for information, and aren't settled, since the carrier is loosely trapped, and in GaN such a one's emission came out 0.8 eV too low. At a charge of −1 the defect can capture an electron from the conduction-band bottom, which frees 1.86 eV. The atoms then move, by 0.6 amu^½ Å in mass-weighted distance, and give 0.34 eV to phonons, so the emission peaks at 1.52 eV. Of that relaxation, 0.09 eV is the correction for the cell's size, mostly for the ions' polarisation beyond it. The motion and its forces are only those within the cell. By the forces that set off that motion, the phonons' mean energy is 84 meV, and so the Huang–Rhys factor is 4.0. That makes the band 0.40 eV wide at half its height in the cold, and 0.41 eV at 300 K. The two states' parabolas cross 1.7 eV up, which is the classical barrier to capture without light. Any error in HSE06's gap passes into these energies.", "The levels on the other site are only for information, and are from r²SCAN's energies in the first supercell, counted from HSE06's valence-band top. On Si2 it costs 0.09 eV more in mid-gap, and has (0/−1) not settled; (−1/−2) at 1.39 eV. So a lower state on another site may have been missed.", "These further numbers aren't settled. A state at a charge of 0 isn't counted, since this method can't put a further, loosely held hole on the same footing as the trapped first one. If it is counted, then by r²SCAN's own states, at +2, +1, 0, −1 and −2, without the trapped one, (0/−1) lies 0.44 eV above the valence-band top. A carrier in a wide orbital is counted from its band edge there, and moves with it from r²SCAN to HSE06. The energy of so spread a hole depends on the cell. At its one k-point, the perfect crystal's highest filled level lies 0.13 eV below the valence-band top.", "These numbers aren't settled, and are only for information. With the Fermi level at the valence-band top, the formation energy came out at 4.77 eV or less at a charge of 0. A bound isn't a run's energy, but that of the next charge with a weakly bound carrier added.", "With the Fermi level less than 0.04 eV below the conduction-band bottom its energy is below zero, so it would form until it had pushed the Fermi level back.", "In GaN, two holes that spread as far over their neighbours as this one still came out about 0.2 eV too deep in the larger supercell. Only the nearest neighbours are listed, so longer bonds may be left out. An element's sites are numbered in the order in which the structure lists them. HSE06 often makes so wide a gap too narrow, by a few tenths of an eV or, in the widest, by over 2 eV, so levels may lie further from one edge or both than is given, and one just inside the true gap may be missed. The edges' error also passes into the formation energies of charged states, and of those with a shallow or localised carrier.", "The remaining notes are on the crystal's structure and ground state.", "Another structure of this formula is level with the crystal within the error of its estimate. The estimate rests on a stored DFT result in VASP's r²SCAN, shifted by a fit to the scale of our DFT code's r²SCAN. Only the shift depends on a structure that a learned potential relaxed."]}, "run_times": {"this_property": ["Our DFT code, r²SCAN single point (8 atoms, 192 k-points): 10 s on 4 vCPUs (Intel Xeon).", "Our DFT code, HSE06 single point with band energies (8 atoms, 192 k-points, bands at 2 k-points): 10 s on 16 vCPUs (Intel Xeon).", "Our DFT code, r²SCAN single point with band energies (8 atoms, 300 k-points, bands at 4 k-points): 7 s on 4 vCPUs (Intel Xeon).", "Our DFT code, r²SCAN DFPT Γ-point phonons, permittivity and Born charges with their ground state (8 atoms, 192 k-points, 192-point k-mesh for the density and further k-points of its own for the field's response): 13 s on 16 vCPUs (Intel Xeon).", "pydefect, finite-size charge corrections, 46 runs: 1 to 4 s each on 4 vCPUs (AMD EPYC), summing to 1.7 min.", "Its runs, timed or not, include those on the perfect crystal, and any on an element, but not those behind its hull of competing phases."]}}